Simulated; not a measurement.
{"formula": "CrTiSbO6", "space_group": "P4_2nm", "property": "magnetic ground state among collinear orders", "method": {"name": "r²SCAN+U (U = 1 eV on Cr and 1.4 eV on Ti)", "program": "dft", "known_error": "On oxides and halides with a U in our tests, it told rightly whether a magnet has a net moment or is an antiferromagnet in 158 of 184, missed measured ordered moments by 0.3 μB on average, and gave an order to 10 of 11 that really have none. Its competing phases and elements may have used one too. Put on one zero, their energies agreed within 0.13 meV per atom in nine of ten, but about one magnetic run in fifty ended in another state."}, "notes": ["The moments are spins alone, and a site's is that within a sphere whose radius is about 0.4 of its atom's shortest bond.", "The values with spin–orbit coupling rest on a further run, with no atom moved and the spins started along c. All the others leave it out.", "In our tests on oxides, the gap in r²SCAN with a U missed measured ones by 0.5 eV on average, and was about as often too wide as too narrow."], "caution": "Some of these results are doubtful; see the notes after them.", "structure": {"cell": {"a": 4.607, "c": 9.083}, "sites": [["Cr", "2a", 0, 0, 0], ["Ti", "2a", 0, 0, 0.3299], ["Sb", "2a", 0, 0, 0.6663], ["O", "4c", 0.1941, 0.1941, 0.4986], ["O", "4c", 0.1945, 0.1945, 0.1693], ["O", "4c", 0.1961, 0.1961, 0.8324]], "relaxed_in": "r²SCAN+U (U = 1 eV on Cr and 1.4 eV on Ti)", "starting_structure": "a calculated one from the Materials Project"}, "values": {"magnetic_order": "antiferromagnetic", "kind_of_order_is_decided_in_this_method": true, "net_moment_μB_per_formula_unit": 0.0, "site_moments_μB": {"Cr": [2.43, -2.43]}, "with_spin_orbit": {"sizes_of_spin_moments_μB": {"Cr": 2.43}}, "without_it_on_the_same_k_points": {"sizes_of_spin_moments_μB": {"Cr": 2.43}}, "list_of_orders": [{"order": "the ground state's order (spins opposed in all of the Cr–Cr pairs at 4.61 Å and half at 5.59 Å)", "energy_meV_per_magnetic_atom": -3.4}, {"order": "spins opposed in half of the Cr–Cr pairs at 4.61 Å and half at 5.59 Å", "energy_meV_per_magnetic_atom": -2.6}, {"order": "spins opposed in none of the Cr–Cr pairs at 4.61 Å and all at 5.59 Å", "energy_meV_per_magnetic_atom": -2.2}, {"order": "spins opposed in none of the Cr–Cr pairs at 4.61 Å and half at 5.59 Å", "energy_meV_per_magnetic_atom": -1.2}, {"order": "parallel spins", "energy_meV_per_magnetic_atom": 0}]}, "ground_state": {"method": "r²SCAN+U", "program": "dft", "energy_above_hull_meV_per_atom": 2}, "notes_on_the_results": {"notes": ["By their coarse meshes of k-points, the list's energies can be several meV off.", "Spins are opposed in all of the Cr–Cr pairs at 4.61 Å and in half at 5.59 Å. The spins form (111) layers 1.5 Å apart, two up and two down.", "This is the lowest state found from eight collinear starts. The list's distances and energies, per Cr, are from rougher runs with fewer k-points, on the structure relaxed from parallel spins. With the full k-points, and relaxed only where that promised a gain, this state lies 3.4 meV per Cr below parallel spins. Relaxing this order promised next to no gain, so its structure is the one to which the parallel start relaxed. The list leaves out the state without moments, which lies at +2868."]}}